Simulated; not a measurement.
{"formula": "ZnAl14Si", "space_group": "Amm2", "property": "plasma frequency and Fermi velocity", "method": {"name": "r²SCAN", "program": "The DFT code and BoltzTraP2 26.3.1", "known_error": "In our tests on 28 metals, its plasma frequencies missed the measured ones by 13% in the median and were mostly too high, most of all in the magnets Fe and FeSn, at 1.7 and 2.6 times the measured."}, "notes": ["BoltzTraP2 interpolated the bands from 6720 irreducible k-points. The sums over the Fermi surface are at 300 K, without spin–orbit coupling. The plasma frequency is Drude's, unscreened. All electrons are taken to have one mean free path λ, which isn't calculated. Correlations that make electrons heavier are left out."], "values": {"plasma_frequency_eV": 8.92, "rms_fermi_velocity_1e5_m_per_s": 11.7, "resistivity_times_mean_free_path_1e-16_ohm_m2": 7.75, "lowest_plasma_frequency_eV": 8.64, "highest_plasma_frequency_eV": 9.45, "resistivity_times_mean_free_path_along_best_axis_1e-16_ohm_m2": 7.42, "resistivity_times_mean_free_path_along_worst_axis_1e-16_ohm_m2": 7.97}, "structure": {"cell": {"a": 9.201, "b": 5.632, "c": 9.725}, "sites": [["Zn", "2a", 0, 0, 0], ["Al", "2b", 0.5, 0, 0.1693], ["Al", "2b", 0.5, 0, 0.6688], ["Al", "4c", 0.2477, 0, 0.336], ["Al", "4c", 0.2492, 0, 0.8354], ["Al", "4d", 0, 0.2504, 0.7529], ["Al", "4e", 0.5, 0.2499, 0.9195], ["Al", "8f", 0.2469, 0.25, 0.0849], ["Si", "2a", 0, 0, 0.5065]], "relaxed_in": "r²SCAN", "starting_structure": "a calculated one from the Alexandria database"}, "ground_state": {"method": "r²SCAN", "program": "dft", "energy_above_hull_meV_per_atom": 62, "magnetic_order": "none"}, "notes_on_the_results": {"notes": ["The plasma frequency is 9.45 eV along a, 8.64 along c and 8.64 along b, with a root mean square of 8.92. On their own k-mesh, these sums have 0.35 states per eV and atom at the Fermi level.", "The resistivity times λ is 7.42 × 10⁻¹⁶ Ω m² along a, 7.87 along c and 7.97 along b, with a harmonic mean of 7.75."]}, "run_times": {"this_property": ["r²SCAN single point with band energies, 16 runs (16 atoms, 180 k-points): from 10 s (bands at 64 k-points) to 55 s (bands at 1,248 k-points) on 16 vCPUs, summing to 8.2 min.", "BoltzTraP2, band interpolation and Boltzmann transport, 5 runs (16 atoms, 11 bands): from 18 s (64 irreducible k-points) to 65 s (2,496 irreducible k-points) on 4 vCPUs (AMD EPYC), summing to 2.6 min.", "BoltzTraP2, band interpolation and Boltzmann transport (16 atoms, 11 bands, 6,720 irreducible k-points): 3.2 min on 32 vCPUs (AMD EPYC).", "Together these used 4.1 vCPU-hours."]}}